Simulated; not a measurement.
{"formula": "GeSi3", "space_group": "P-4m2", "property": "point defect", "of": {"defect": "N on Ge's site"}, "method": {"name": "DD-RSH-CAM supercell at one k-point, with the atoms relaxed from where r²SCAN left them after a search in PBEsol, and corrected for its size, with r²SCAN's changes of energy in a larger supercell of 96 atoms", "program": "VASP 6.6.1, with our DFT code for the band gap and the permittivities, and pydefect 0.10.1 for the correction", "known_error": "Seventeen donors' levels were 0.19 eV from measured ones on average, but the six deeper than 0.1 eV were 0.4 off and the worst 1.7; those tests had no larger supercell and no relaxation in the hybrid."}, "notes": ["Charges from +1 to −1 were calculated, in a supercell of 48 atoms whose images lie 10.3 Å apart. There, at one mean-value k-point, away from Γ, VASP relaxed eight defect structures with PBEsol, and then, with r²SCAN, the best at each charge that the defect held. A relaxation stops, often at its first step in the second functional, once it is predicted to gain under 4 meV more in the first or 8 meV in the second, and that gain is counted. One that runs out of steps may have up to 50 meV left. The size correction (after Kumagai and Oba) uses a static permittivity of 12.3.", "Only the nearest neighbours are listed, so longer bonds may be left out."], "caution": "Some of these results are doubtful; see the notes after them.", "values": {"host_band_gap_eV": 0.89, "stable_charges": [1, 0, -1], "transition_levels": [{"charges": "+1/0", "above_valence_band_eV": 0.26, "below_conduction_band_eV": 0.63}, {"charges": "0/-1", "above_valence_band_eV": 0.78, "below_conduction_band_eV": 0.11}], "capture_of_a_carrier": {"charge_before": 1, "captures": "electron", "zero_phonon_line_eV": 0.63, "relaxation_energy_eV": 0.42, "mean_phonon_energy_meV": 13, "huang_rhys_factor": 33.1, "classical_barrier_to_nonradiative_capture_eV": 0.03, "emission_peak_if_radiative_eV": null, "emission_width_at_300_K_eV": null}}, "structure": {"cell": {"a": 3.885, "c": 5.493}, "sites": [["Ge", "1a", 0, 0, 0], ["Si", "1c", 0.5, 0.5, 0.5], ["Si", "2g", 0, 0.5, 0.2549]], "relaxed_in": "r²SCAN", "starting_structure": "an ordered model of a disordered alloy, made by putting other elements into a structure from the Materials Project or the Crystallography Open Database and relaxing it with the learned potential PET-OMat"}, "ground_state": {"method": "r²SCAN", "program": "our DFT code", "energy_above_hull_meV_per_atom": 8, "magnetic_order": "none"}, "notes_on_the_results": {"notes": ["VASP then relaxed the perfect cell and three of the defect's structures in DD-RSH-CAM, on the same lattice. The perfect cell's atoms moved by up to 0.01 Å, which gained 0.01 eV, and the defect's structures were given the same moves beforehand. The valence-band top is the perfect cell's highest level, moved by r²SCAN's step from its k-point to the true top. The gap of 0.89 eV is DD-RSH-CAM's by our DFT code on r²SCAN's structure, plus the 0.01 eV by which relaxing widened it at the cell's k-point. DD-RSH-CAM's share of exact exchange falls from 100% at short range to 8% at long range, which is the inverse of the crystal's electronic permittivity, and is half way between at 0.4 Å.", "With r²SCAN, VASP also relaxed the states that are stable or nearly so in a larger supercell, of 96 atoms whose images lie 13.5 Å apart, and corrected them likewise. That changed their energies by −0.01 eV at +1, +0.04 eV at 0 and −0.04 eV at −1. DD-RSH-CAM wasn't run in that cell, and its energies at those charges are given the same changes.", "As the Fermi level rises through the gap, the defect's charge goes from +1 to 0, then −1. (+1/0) lies 0.26 eV above the valence-band top and 0.63 eV below the conduction-band bottom. (0/−1) lies 0.78 eV above the valence-band top and 0.11 eV below the conduction-band bottom.", "Counting from the valence-band top, the study from r²SCAN's energies, in HSE06's gap of 0.9 eV, has (+1/0) at 0.23 eV; (0/−1) at 0.81 eV. That puts (+1/0) 0.69 eV and (0/−1) 0.11 eV below HSE06's conduction-band bottom.", "At a charge of +1, it has 4 Si at 2.02 Å, where Ge had 4 Si at 2.39 Å. At a charge of 0, with one unpaired electron and 57% of the atoms' spin on one Si, it has 3 Si at 1.84 Å, where Ge had 4 Si at 2.39 Å, and lies 0.6 Å off the site. At a charge of −1, it has 3 Si at 1.83 Å, where Ge had 4 Si at 2.39 Å, and lies 0.8 Å off the site.", "The defect's own relaxation in DD-RSH-CAM gained 0.00 eV at +1, 0.01 eV at 0 and 0.01 eV at −1.", "At a charge of +1 the defect can capture an electron from the conduction-band bottom, which frees 0.63 eV. The atoms then move, by 5.1 amu^½ Å in mass-weighted distance, and give 0.42 eV to phonons, so the emission peaks at 0.21 eV. By the forces that set off that motion, the phonons' mean energy is 13 meV, and so the Huang–Rhys factor is 33. That makes the band 0.17 eV wide at half its height in the cold, and 0.35 eV at 300 K. The two states' parabolas cross 0.03 eV up, which is the classical barrier to capture without light. Any error in DD-RSH-CAM's gap passes into these energies. Stiff modes rule the phonons' mean energy, so the Huang–Rhys factor is a lower bound. By these energies so much of what the capture frees goes to phonons that it would hardly give light, so its peak and width are only for information. This hybrid's light wasn't checked against measurement.", "The level (0/−1) lies so near the conduction-band bottom that the charge −1 may not be stable.", "The remaining notes are on the crystal's structure and ground state.", "At its size, the gap in r²SCAN is typically 20 to 40% too narrow, by our tests, and can be under half the real one."]}, "run_times": {"this_property": ["Our DFT code, r²SCAN DFPT permittivity and Born charges with their ground state (4 atoms, 256 k-points, 1,372-point k-mesh for the density and further k-points of its own for the field's response): 26 s on 4 vCPUs (AMD EPYC).", "Our DFT code, RPA@r²SCAN dielectric matrix at one q-point with its ground state (4 atoms, 4 k-points, 744 empty bands, 150 eV screening cutoff): 4 s on 4 vCPUs (AMD EPYC).", "Our DFT code, DD-RSH-CAM single point (4 atoms, 245 k-points): 15 s on 16 vCPUs (AMD EPYC).", "Our DFT code, DD-RSH-CAM's screened stand-in single point with band energies (4 atoms, 245 k-points, bands at 4 k-points): 34 s on 16 vCPUs (AMD EPYC).", "Our DFT code, r²SCAN single point (4 atoms, 108 k-points): 3 s on 4 vCPUs (AMD EPYC).", "Our DFT code, HSE06 single point with band energies (4 atoms, 245 k-points, bands at 4 k-points): 32 s on 16 vCPUs (AMD EPYC).", "Our DFT code, r²SCAN single point with band energies (4 atoms, 216 k-points, bands at 4 k-points): 5 s on 4 vCPUs (AMD EPYC).", "Our DFT code, r²SCAN DFPT Γ-point phonons, permittivity and Born charges with their ground state (4 atoms, 256 k-points, 1,372-point k-mesh for the density and further k-points of its own for the field's response): 28 s on 4 vCPUs (AMD EPYC).", "pydefect, finite-size charge corrections, 12 runs: 2 s each on 4 vCPUs (AMD EPYC), summing to 24 s.", "Its runs, timed or not, include those on the perfect crystal, and the semilocal search for the defect's structures."]}}